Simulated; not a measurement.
{"material": "amorphous Sb₃₂Ge₂₀Te₄₈", "family": "selector and phase-change alloys", "design": {"base": "Te", "second": "Sb", "second_percent": 32, "third": "Ge", "third_percent": 20, "fourth": null, "fourth_percent": 0}, "nominal_atomic_percent": {"Ge": 20.0, "Sb": 32.0, "Te": 48.0}, "method": "One cell of this glass, which learned potentials quenched from the melt and DFT then relaxed. One cell's values scatter about the glass's. The melts were cooled under a load, which was chosen to bring six trial glasses near their measured densities. So fast a quench leaves more disorder than a real glass has, and the composition may really crystallise or unmix. VASP then calculated the cells in r²SCAN+rVV10 at one k-point, without spin. A cell counts as relaxed if no force is over 0.15 eV/Å. A learned potential proposes how the ions follow a strain or a field, and directions in which it slides are pinned. That can leave one cell's modulus a fifth too high. The moduli are Voigt's averages, an upper bound. Neighbours are counted within 0.4 Å of the sum of their covalent radii but not across four-membered rings, and their means are over the atoms. The mean bond length averages each kind of bond's median. The formation energy is from the elements' crystals and molecules, whose runs had their own cutoff and k-meshes, with no correction. The electrons' responses are plain r²SCAN's. The spectrum is of independent electrons on a finer mesh, with the empty bands raised by HSE06's shift. Tauc's line is fitted where α is 100,000 to 400,000 per cm. The index is at 1550 nm, from that spectrum alone. The index leaves out the defects' absorption, below the Tauc gap or under 0.25 eV in r²SCAN. A nearly gapless cell's index can be a fifth from the others'.", "check_against_measurements": {"summary": "Against measurements on chalcogenide films and glasses, this method's mean error, and its root-mean-square error in a change, were: density 3% low and 4% (32 cases, and 1 with no value); Young's modulus 14% low and 20% (32 cases); index 7% high and 11% (18 cases); dielectric constant κ 4% high and 24% (8 cases, and 2 with no value); Tauc gap 22% low and 29% (27 cases). Over amorphous materials of all sorts, they were 1% high and 2% for 50 bond lengths, and 1% high and 13% for 53 coordination numbers. Between like materials the Tauc gap did no better than predicting no change. There were too few cases to judge dielectric constant κ. No formation energy or thermal conductivity was compared.", "properties": {"density": {"bar": "met", "least_change_taken_as_resolved": "10%"}, "Young's modulus": {"bar": "missed, with an error in a change of 20%, against a bar of 13% and 44% for predicting no change", "least_change_taken_as_resolved": "22%"}, "refractive index": {"bar": "missed, with an error in a change of 11%, against a bar of 3.5% and 22% for predicting no change", "least_change_taken_as_resolved": "13%"}, "mean bond length": {"bar": "missed, with an error in a change of 2.7% among films, against a bar of 2% and 22% for predicting no change", "least_change_taken_as_resolved": "4%"}, "mean coordination number": {"bar": "missed, with an error in a change of 13% (15% among films), against a bar of 10% and 69% for predicting no change", "least_change_taken_as_resolved": "17%"}}, "failed": {"Tauc gap, between like materials": "an error in a change of 29%, against a bar of 9% and 24% for predicting no change"}}, "atoms_in_the_cell": {"Ge": 20, "Sb": 32, "Te": 48}, "density_g_per_cm3": 5.746, "youngs_modulus_gpa": 23.732, "mean_coordination": 2.82, "mean_bond_length_angstrom": 2.801, "formation_energy_ev_per_atom": 0.055, "bulk_modulus_gpa": 19.623, "shear_modulus_gpa": 9.139, "failures": [], "structure_from_the_learned_potential": {"cubic_cell_side_angstrom": 14.845, "positions_angstrom": {"Ge": [[10.134, 7.418, 6.189], [4.446, 14.557, 13.188], [4.657, 6.482, 3.631], [3.378, 7.551, 5.573], [13.777, 12.045, 2.535], [4.26, 0.902, 6.522], [10.662, 3.14, 6.12], [10.38, 0.478, 6.137], [7.903, 4.199, 1.234], [1.09, 12.209, 13.938], [12.808, 9.454, 12.724], [2.759, 0.851, 11.816], [9.469, 5.042, 10.056], [3.702, 9.331, 7.325], [14.228, 2.934, 11.955], [7.289, 0.735, 8.286], [12.995, 8.945, 0.404], [0.207, 5.753, 4.613], [14.076, 0.394, 5.018], [11.094, 7.952, 3.996]], "Sb": [[14.497, 8.505, 7.301], [14.676, 9.934, 10.846], [10.552, 11.428, 5.663], [3.169, 11.539, 10.526], [9.603, 11.548, 11.355], [13.409, 1.438, 8.621], [2.373, 5.342, 6.666], [12.598, 4.804, 13.194], [10.798, 8.497, 11.189], [8.895, 7.57, 13.2], [9.478, 9.012, 2.074], [12.573, 9.949, 8.907], [4.842, 1.32, 2.63], [7.098, 6.614, 2.439], [12.638, 6.042, 2.979], [11.955, 6.052, 10.187], [3.724, 4.065, 4.36], [8.76, 0.294, 2.714], [10.449, 1.699, 11.829], [3.654, 2.423, 9.881], [5.947, 4.978, 12.336], [0.948, 0.303, 2.955], [3.236, 7.781, 1.772], [6.714, 1.104, 13.669], [12.154, 1.742, 2.151], [0.403, 14.336, 7.252], [6.327, 9.493, 4.596], [2.182, 4.806, 14.181], [5.655, 10.135, 13.491], [7.675, 6.689, 8.784], [12.876, 12.284, 7.323], [3.846, 8.155, 9.78]], "Te": [[3.101, 4.998, 11.529], [10.103, 1.179, 0.332], [11.35, 10.993, 1.138], [1.305, 13.721, 10.867], [6.335, 2.492, 10.938], [9.249, 9.494, 7.435], [12.723, 9.845, 4.692], [1.21, 12.651, 4.158], [2.559, 10.041, 12.867], [10.039, 2.646, 9.117], [6.417, 9.071, 10.943], [7.297, 2.692, 3.426], [5.552, 12.671, 11.73], [13.65, 3.657, 0.741], [8.666, 14.316, 11.612], [13.106, 0.561, 11.633], [13.339, 2.845, 5.918], [5.422, 3.546, 14.8], [0.467, 3.401, 9.62], [11.812, 14.006, 4.275], [12.199, 12.027, 12.321], [8.18, 5.686, 6.188], [4.653, 14.13, 4.533], [6.017, 2.773, 6.912], [0.533, 10.406, 1.055], [10.553, 4.123, 3.435], [8.593, 10.65, 13.876], [3.221, 13.479, 0.372], [0.49, 7.369, 9.817], [4.915, 5.771, 8.533], [1.305, 8.22, 4.03], [11.079, 14.083, 8.465], [1.511, 10.726, 7.414], [8.217, 11.284, 3.508], [14.842, 6.533, 13.563], [8.024, 14.216, 5.909], [1.873, 1.879, 6.387], [10.748, 6.793, 0.351], [5.799, 7.299, 14.803], [4.687, 14.429, 8.708], [1.404, 4.203, 2.753], [4.492, 10.223, 2.512], [9.004, 4.634, 12.628], [13.968, 14.363, 0.9], [6.541, 14.107, 1.282], [5.464, 11.157, 6.738], [12.148, 6.148, 7.317], [1.256, 2.03, 13.696]]}}, "structure_relaxed_by_dft": {"cubic_cell_side_angstrom": 14.911, "positions_angstrom": {"Ge": [[10.107, 7.481, 6.034], [4.233, 14.68, 13.372], [4.754, 6.556, 3.472], [3.606, 7.41, 5.581], [13.707, 11.974, 2.766], [4.232, 0.933, 6.529], [10.568, 3.045, 6.185], [10.407, 0.367, 6.364], [7.976, 4.177, 1.241], [1.032, 12.174, 14.192], [13.009, 9.608, 12.687], [2.578, 0.917, 11.952], [9.67, 5.116, 10.012], [3.879, 9.278, 7.311], [14.135, 3.12, 11.992], [7.211, 0.717, 8.446], [13.098, 9.005, 0.306], [0.418, 5.631, 4.744], [14.059, 0.403, 5.001], [11.07, 8.005, 3.815]], "Sb": [[14.721, 8.335, 7.247], [14.855, 9.953, 10.73], [10.763, 11.445, 5.718], [2.919, 11.526, 10.8], [9.76, 11.649, 11.106], [13.503, 1.419, 8.639], [2.691, 5.102, 6.588], [12.669, 5.175, 13.159], [10.976, 8.547, 11.208], [9.001, 7.66, 13.183], [9.518, 9.194, 1.919], [12.757, 9.828, 8.783], [4.815, 1.394, 2.695], [7.193, 6.67, 2.353], [12.641, 5.95, 3.041], [12.172, 6.158, 10.105], [3.817, 4.1, 4.124], [8.691, 0.222, 2.784], [10.298, 1.653, 11.793], [3.641, 2.347, 9.928], [5.846, 4.994, 12.324], [0.908, 0.205, 2.915], [3.301, 7.944, 1.713], [6.558, 1.085, 13.846], [12.223, 1.688, 2.137], [0.45, 14.402, 7.186], [6.478, 9.601, 4.608], [2.19, 4.789, 14.397], [5.825, 10.327, 13.513], [7.909, 6.856, 8.774], [13.096, 12.259, 7.349], [4.081, 8.343, 9.91]], "Te": [[3.042, 4.948, 11.643], [10.014, 1.19, 0.469], [11.456, 11.073, 0.994], [1.134, 13.799, 11.061], [6.302, 2.433, 11.041], [9.34, 9.547, 7.437], [12.848, 9.746, 4.652], [1.199, 12.697, 4.266], [2.58, 10.063, 13.181], [9.905, 2.631, 9.09], [6.54, 9.443, 10.877], [7.308, 2.695, 3.483], [5.335, 12.844, 11.833], [13.515, 3.746, 0.739], [8.63, 14.313, 11.524], [12.978, 0.705, 11.796], [13.283, 2.82, 6.062], [5.438, 3.525, 0.025], [0.395, 3.473, 9.688], [11.766, 14.095, 4.327], [12.312, 12.163, 12.156], [8.062, 5.814, 6.158], [4.767, 14.231, 4.569], [5.947, 2.786, 7.048], [0.463, 10.369, 1.249], [10.506, 4.142, 3.493], [8.716, 10.875, 13.708], [3.11, 13.538, 0.515], [0.585, 7.314, 9.829], [5.311, 5.833, 9.196], [1.495, 8.159, 4.113], [11.336, 14.029, 8.638], [1.64, 10.591, 7.384], [8.326, 11.437, 3.563], [0.087, 6.675, 13.856], [8.085, 14.103, 6.241], [1.841, 1.915, 6.27], [10.657, 6.84, 0.418], [5.879, 7.343, 14.823], [4.536, 14.521, 8.745], [1.397, 4.097, 2.657], [4.691, 10.311, 2.464], [9.091, 4.76, 12.562], [13.869, 14.313, 0.961], [6.478, 14.152, 1.34], [5.524, 11.246, 6.727], [12.141, 6.129, 7.036], [1.0, 2.154, 13.814]]}}, "run_times": ["melt and quench on a learned NEP in LAMMPS, and an anneal on PET-MAD-S 1.6, 6 runs (100 atoms): 850 to 1,201 s each on 4 vCPUs (AMD EPYC).", "r²SCAN+rVV10 relaxation in VASP, 5 runs (100 atoms): 815 to 3,032 s each on 16 vCPUs (AMD EPYC).", "r²SCAN response to a field in VASP, 3 runs (100 atoms): 2,767 to 3,432 s each on 16 vCPUs (AMD EPYC).", "r²SCAN+rVV10 force constants in VASP, 3 runs (100 atoms): 541 to 932 s each on 16 vCPUs (AMD EPYC, Intel Xeon).", "r²SCAN+rVV10 elastic constants in VASP, 5 runs (100 atoms): 1,287 to 1,526 s each on 16 vCPUs (AMD EPYC, Intel Xeon).", "HSE06 levels in VASP, 3 runs (100 atoms): 162 to 202 s each on 16 vCPUs (AMD EPYC, Intel Xeon).", "r²SCAN optical spectrum in VASP, 3 runs (100 atoms): 347 to 640 s each on 16 vCPUs (AMD EPYC, Intel Xeon)."]}